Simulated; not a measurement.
{"formula": "ZnZrNb2O8", "space_group": "P2", "property": "point defect", "of": {"defect": "Li on Zn's site"}, "method": {"name": "DD-RSH-CAM supercell at one k-point, with the atoms held where r²SCAN left them after a search in PBEsol, and corrected for its size", "program": "VASP 6.6.1, with our DFT code for the band gap and the permittivities, and pydefect 0.10.1 for the correction", "known_error": "Four deep acceptors' levels were 0.4 to 1.2 eV deeper than measured."}, "notes": ["Charges from +3 to −1 were calculated, in a supercell of 96 atoms whose images lie 11.2 Å apart. There, at one mean-value k-point, away from Γ, VASP relaxed 15 defect structures with PBEsol, and then, with r²SCAN, the best at each charge that the defect held. A relaxation stops, often at its first step in the second functional, once it is predicted to gain under 4 meV more in the first or 8 meV in the second, and that gain is counted. One that runs out of steps may have up to 50 meV left. The size correction (after Kumagai and Oba) uses a static permittivity of 22 to 45 by axis.", "Only the nearest neighbours are listed, so longer bonds may be left out.", "The remaining notes are on the crystal's structure and ground state.", "In a wide-gap oxide of Ti, V, Nb, Ta, Mo or W, the gap in r²SCAN is typically 0 to 15% below the measured edge of absorption, by our tests."], "caution": "Some of these results are doubtful; see the notes after them.", "structure": {"cell": {"a": 4.822, "b": 5.733, "c": 5.06, "beta": 91.12}, "sites": [["Zn", "1a", 0, 0, 0], ["Zr", "1b", 0, 0.3766, 0.5], ["Nb", "1c", 0.5, 0.5244, 0], ["Nb", "1d", 0.5, 0.8899, 0.5], ["O", "2e", 0.233, 0.0843, 0.3406], ["O", "2e", 0.2424, 0.3191, 0.838], ["O", "2e", 0.2771, 0.5901, 0.3168], ["O", "2e", 0.285, 0.8039, 0.8114]], "relaxed_in": "r²SCAN", "starting_structure": "a calculated one from the Materials Project"}, "values": {"host_band_gap_eV": 5.82, "stable_charges": null, "transition_levels": [{"charges": "+2/0", "above_valence_band_eV": null, "below_conduction_band_eV": null}, {"charges": "0/-1", "above_valence_band_eV": 1.59, "below_conduction_band_eV": 4.23}]}, "ground_state": {"method": "r²SCAN", "program": "our DFT code", "energy_above_hull_meV_per_atom": 17, "magnetic_order": "none"}, "notes_on_the_results": {"notes": ["VASP then ran DD-RSH-CAM on five of the defect's structures and on the perfect cell, with the atoms held. Those are the states that were stable in r²SCAN or might become so, and the hybrid hasn't tested any other charge. The valence-band top is the perfect cell's highest level, moved by r²SCAN's step from its k-point to the true top, and the gap of 5.8 eV is DD-RSH-CAM's by our DFT code. DD-RSH-CAM's share of exact exchange falls from 100% at short range to 20% at long range, which is the inverse of the crystal's electronic permittivity, and is half way between at 0.3 Å. Where a band edge is made of d levels whose shell isn't full, DD-RSH-CAM's gap can be far too wide: by 1 to 3 eV in the monoxides from MnO to NiO (Liu et al., 2020, J. Phys.: Condens. Matter 32, 015502). In our tests it is 0.7 eV too wide in TiO₂, whose shell is empty, and in LiCoO₂, whose cobalt has no moment, it is 6.5 eV where HSE06 gives 4.2.", "The study in r²SCAN has these doubts. The closed shell at a charge of +1 came out unstable beside a stable open one, from whose structure it wasn't started. So a lower form or spin of it may have been missed, and its energy and levels aren't settled. The hybrid ran only on its structures, so a level beside a charge of +1 isn't settled here either.", "As the Fermi level rises through the gap, the defect's charge seems to go from +2 to 0, then −1. (+2/0) isn't settled, and came out 1.22 eV above the valence-band top and 4.60 eV below the conduction-band bottom. It takes more than one electron at once (negative U), and there the charge +1 lies 0.30 eV higher. (0/−1) lies 1.59 eV above the valence-band top and 4.23 eV below the conduction-band bottom.", "Counting from the valence-band top, the study from r²SCAN's energies, in HSE06's gap of 4.9 eV, has (+2/0) at 0.55 eV; (0/−1) at 0.94 eV. That puts (+2/0) 4.30 eV and (0/−1) 3.91 eV below HSE06's conduction-band bottom. Not all of that study's levels are settled.", "At a charge of −1, it has 6 O at 2.08 to 2.32 Å, where Zn had 6 O at 2.03 to 2.33 Å. At a charge of 0, with one unpaired electron and 64% of the atoms' spin on one O, it has 6 O at 2.06 to 2.32 Å, where Zn had 6 O at 2.03 to 2.33 Å. At a charge of +2, with one unpaired electron and 62% of the atoms' spin on one O, it has 6 O at 1.98 to 2.34 Å, where Zn had 6 O at 2.03 to 2.33 Å, and lies 0.4 Å off the site, and one O atom has moved 1.4 Å off its site, and two O have formed a bond of 1.41 Å.", "At a charge of +2, DD-RSH-CAM leaves a force of 2.4 eV/Å, net of any in the perfect cell, on an atom, so that state might gain up to some tenths of an eV by relaxing."]}, "run_times": {"this_property": ["Our DFT code, r²SCAN DFPT permittivity and Born charges with their ground state (12 atoms, 72 k-points, further k-points of its own for the field's response): 11 s on 16 vCPUs (AMD EPYC).", "Our DFT code, RPA@r²SCAN dielectric matrix at one q-point with its ground state (12 atoms, 4 k-points, 1,255 empty bands, 150 eV screening cutoff): 21 s on 16 vCPUs (Intel Xeon).", "Our DFT code, DD-RSH-CAM single point (12 atoms, 40 k-points): 46 s on 16 vCPUs (Intel Xeon).", "Our DFT code, DD-RSH-CAM's screened stand-in single point with band energies (12 atoms, 40 k-points, bands at 6 k-points): 72 s on 16 vCPUs (Intel Xeon).", "Our DFT code, r²SCAN single point (12 atoms, 72 k-points): 16 s on 4 vCPUs (Intel Xeon Platinum 8259CL).", "Our DFT code, HSE06 single point with band energies (12 atoms, 40 k-points, bands at 6 k-points): 50 s on 16 vCPUs (AMD EPYC).", "Our DFT code, r²SCAN single point with band energies (12 atoms, 144 k-points, bands at 4 k-points): 14 s on 4 vCPUs (AMD EPYC).", "Our DFT code, r²SCAN DFPT Γ-point phonons, permittivity and Born charges with their ground state (12 atoms, 72 k-points, further k-points of its own for the field's response): 29 s on 16 vCPUs (AMD EPYC).", "pydefect, finite-size charge corrections, 20 runs: 2 to 3 s each on 4 vCPUs (AMD EPYC), summing to 54 s.", "Its runs, timed or not, include those on the perfect crystal, and the semilocal search for the defect's structures."]}}